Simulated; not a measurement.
{"property": "capture of carriers at a defect's level", "host": "silicon", "formula": "Si", "space_group": "Fd-3m", "defect": "Pt on a site of Si next to Sn on a site of Si", "symbol": "Pt_Si–Sn_Si", "level": "(0/-1)", "series": ["Capture at the levels of Pt_Si–Sn_Si in silicon", "Capture at the (0/-1) level of Pt_Si in silicon, alone and with a neighbouring defect", "Capture at the (0/-1) level of Sn_Si in silicon, alone and with a neighbouring defect"], "method": "Every value is calculated by DFT, and not measured, in our plane-wave PAW DFT code. Each is under its method's name: the screened hybrid HSE06; DD-r²SCAN, which is r²SCAN with a share of 1/ε∞ = 0.089 of unscreened exact exchange; the middle-range hybrid HISS; or plain r²SCAN, whose gap is too narrow. The cell has 216 sites, on r²SCAN's lattice, with a shifted 2×2×2 k-mesh and smooth cutoffs centred on 330 eV (HSE06 and HISS) and 570 eV (DD-r²SCAN and r²SCAN). Each charge's start came from a search of many sites, shapes and spins in r²SCAN and HSE06, on an earlier build. HSE06 relaxed those starts. To find two states that a downhill path joins, one charge's structure is then given the other charge and relaxed. Each method relaxed both states at those spins, and followed each along the line through the minima, with closed shells kept unpolarised. Lower electronic states were searched for at both minima's structures, and not at the other points. The points take a looser SCF tolerance than the default, which moved a test's energy by under 0.2 meV. Where the carrier leaves its orbital on the defect, the difference of the two curves is extended as a straight line. Levels have Kumagai and Oba's correction (Phys. Rev. B 89, 195205), and count from that method's own band edges. Cross-sections follow Alkauskas, Yan and Van de Walle (Phys. Rev. B 90, 075202), on each method's anharmonic curves. All take HSE06's electron–phonon coupling with the bands within 26 meV of the edge, uncorrected for the cell's charge, and a point charge's Sommerfeld factor at HSE06's harmonic mean mass. That analysis is by our own code. There is no spin–orbit coupling, dispersion term, vibrational entropy or narrowing of the gap by vibrations.", "lab_check": {"result": "This kind missed most of the marks that were set before it was compared with measurements. Only its levels passed. The figures are HSE06's, mostly for Si, Ge and GaN, and no gate oxide or silicon nitride was checked.", "levels": "Passed in HSE06 and DD-r²SCAN, and missed in the other two. 55 of 57 were found, and missed by 0.13 eV on average (10% of the gap), and by up to 0.67. DD-r²SCAN's missed by 0.13, HISS's by 0.18 and r²SCAN's by 0.28. Differences within a host missed by 0.14 eV, which is 90% of their mean size, though those over 0.2 eV had the right sign in 93% of pairs. The only three in oxides (Ga₂O₃ and ZnO) were all about 0.4 eV too shallow (34 to 71% of their depth). HSE06's gaps of GaN and AlN are 8% too narrow, and the other hybrids' 5 to 16% too wide. Oxides' gaps may be further off.", "relaxation_energies": "Missed. 20 were too large by 0.17 eV on average (53% of the measured mean), as an offset and not a factor, and the other hybrids' were larger still. In GaN about 0.07 eV of that comes from how the measured ones are defined. Changes within a host were good to 28%, and those over 0.1 eV had the right sign in 96% of pairs. Ten phonon energies were 37% too low, largely as they leave out the ions beyond the cell.", "light": "Missed. All 16 energies were too low, by 0.45 eV on average (17%; DD-r²SCAN's missed by 12% and HISS's by 11%) and by up to 1.3 in ZnO, though changes over 0.2 eV within a host all had the right sign. Ten widths in GaN were within 11% on average, but their order was unreliable.", "cross_sections": "Missed badly. 30 of 44 got a value. The 16 that release under three times their relaxation energy were off by a median factor of 10, and by up to 10⁵. The other 14 were off by a median factor of about 6,000, and by up to 10¹⁰ or more, nearly all too low, as were all 7 at attractive centres.", "barriers": "Missed. The cross-sections' own had a value for only 11, which missed by 0.02 eV on average, or as much as their size. Of the 16 classical barriers on the curves, 8 were under 0.1 eV, and the rest were 0.12 to 2.3 eV. So a high barrier or a small cross-section here doesn't show that the real capture is slow."}, "known_error": "A random sample, of 69 levels of 25 defects, was repeated in HSE06 in a cell about twice as large, at one k-point. In gaps over 2 eV the levels moved by 0.3% of the gap on average, the relaxation energies by 1.5% of their mean and the barriers by 5% of theirs. In narrower gaps those were 1.3%, 7% and 27%, the last mostly in a few cases. Cross-sections typically moved under twofold, but at worst by over 10⁵ (in Ge). By the later, fuller set of those repeats, about one in nine distances between the minima, and one in seven Huang–Rhys factors, moved by 10% or more. Searching 26 crossings in all coordinates changed their barriers by about 20% of their mean, and lowered 5 by over 0.1 eV. In a small cell, VASP's HSE06 repeated 172 sums of the two relaxation energies to 0.3% of their mean in the wider gaps, and to 0.5% in the narrower. In one more it ended in another electronic state, and was 55% higher. A barrier that rests on an extended curve is rough. Searching 61 defects again, with three times the random moves, found a lower state at 7 of their 183 stable charges (4%).", "definitions": "Q is the mass-weighted distance along the straight line from the higher charge's minimum (x = 0) to the lower's (x = 1). A charge's relaxation energy is its energy at the other's structure above its own minimum. Its phonon energy is from the cell's curvature along Q about that minimum, and its Huang–Rhys factor counts the phonons in its relaxation. A barrier on the curves is the least classical energy at which the two states meet, with the carrier at its band's edge. Tunnelling or a crossing off the line can make a real activation energy far lower, and a repulsive centre's field adds to it. Marcus's is (released − λ)²/4λ, for the mean relaxation energy λ, where the two are within twofold. A capture is inverted if it releases more than the final charge's relaxation energy. Light's energies are vertical ones, between the level and that band's edge. They're given where they lie in the gap and both charges keep the carrier on the defect, and don't show that it glows. A width is at half height, for a Gaussian. It takes one vibration along the line for all those in the cell, and so is narrower than they would give wherever soft and stiff ones both take part. A cross-section is for direct capture by many phonons alone, into one final structure, and is the coefficient over √(3kT/m), with the density-of-states mass. It leaves out capture through excited or hydrogen-like states, other vibrations, Auger capture and light, so a real one can be far larger. The carrier is taken to be in its band, though many oxides trap holes by themselves. A host's atom between the sites, with an empty site beside it, has sometimes just swung aside by about 1 Å, with its bonds whole. A small v is a vacancy.", "notes_with_values_in_HSE06_unless_they_name_another_method": ["Some of these results are doubtful; see the notes after them."], "band_gap_eV": {"HSE06": 1.14, "DD-r²SCAN": 1.15, "HISS": 1.42, "r²SCAN": 0.77}, "level_above_valence_band_eV": {"HSE06": 0.99, "DD-r²SCAN": 0.95, "HISS": 1.15, "r²SCAN": 0.77}, "distance_between_the_minima_u½Å": {"HSE06": 1.8, "DD-r²SCAN": 1.75, "HISS": 1.82, "r²SCAN": 1.66}, "longest_move_of_an_atom_Å": {"HSE06": 0.09, "DD-r²SCAN": 0.09, "HISS": 0.09, "r²SCAN": 0.08}, "states": [{"charge": 0, "net_spin_μB": 0, "structure_in_HSE06": "One Pt lies 0.41 Å from a 4-fold site of Si, with 3 Si at 2.31 to 2.33 Å and 1 Sn at 2.59 Å. One Sn lies on a 4-fold site of Si, with 3 Si at 2.55 to 2.56 Å and 1 Pt at 2.59 Å. Those two atoms are 2.59 Å apart.", "relaxation_energy_eV": {"HSE06": 0.12, "DD-r²SCAN": 0.11, "HISS": 0.13, "r²SCAN": 0.1}, "phonon_energy_meV": {"HSE06": 18, "DD-r²SCAN": 18, "HISS": 19, "r²SCAN": 18}, "Huang_Rhys_factor": {"HSE06": 6.7, "DD-r²SCAN": 6.4, "HISS": 7.2, "r²SCAN": 5.6}}, {"charge": -1, "net_spin_μB": 1, "structure_in_HSE06": "One Pt lies 0.41 Å from a 4-fold site of Si, with 3 Si at 2.30 to 2.32 Å and 1 Sn at 2.56 Å. One Sn lies on a 4-fold site of Si, with 3 Si at 2.55 to 2.56 Å and 1 Pt at 2.56 Å. Those two atoms are 2.56 Å apart.", "relaxation_energy_eV": {"HSE06": 0.11, "DD-r²SCAN": 0.11, "HISS": 0.12, "r²SCAN": 0.09}, "phonon_energy_meV": {"HSE06": 17, "DD-r²SCAN": 17, "HISS": 18, "r²SCAN": 18}, "Huang_Rhys_factor": {"HSE06": 6.5, "DD-r²SCAN": 6.2, "HISS": 7.0, "r²SCAN": 5.0}}], "electron_capture": {"reaction": "Pt_Si–Sn_Si(0) + e⁻ → Pt_Si–Sn_Si(-1)", "centre": "neutral", "energy_released_eV": {"HSE06": 0.15, "DD-r²SCAN": 0.2, "HISS": 0.27, "r²SCAN": 0.01}, "barrier_rests_on_an_extended_curve_in": "HSE06, DD-r²SCAN and HISS", "barrier_on_the_curves_eV": {"HSE06": 0.0, "DD-r²SCAN": 0.02, "HISS": 0.05, "r²SCAN": 0.02}, "Marcus's_barrier_eV": {"HSE06": 0.0, "DD-r²SCAN": 0.02, "HISS": 0.04, "r²SCAN": 0.02}, "emitted_light_eV": {"DD-r²SCAN": 0.09, "HISS": 0.15}, "its_width_at_0_K_eV": {"HISS": 0.11}, "absorbed_light_that_frees_the_carrier_eV": {"HSE06": 0.27, "DD-r²SCAN": 0.32, "HISS": 0.41, "r²SCAN": 0.1}, "direct_multiphonon_cross_section_at_300_K_cm²": {"HSE06": 4.4e-15, "DD-r²SCAN": 3e-15, "HISS": 1.4e-15, "r²SCAN": 4.7e-16}, "its_range_among_the_hybrids_in_decades": 0.5, "in_HSE06": {"coupling_eV_per_u½Å": 0.01, "coupling_taken_at": "Pt_Si–Sn_Si(-1)", "Sommerfeld_factor_at_300_K": 1.0, "coefficient_at_300_K_cm³_per_s": 9.2e-08, "cross_section_cm²": {"150 K": 7e-15, "450 K": 3.2e-15}, "its_activation_energy_near_300_K_eV": -0.02}}, "hole_capture": {"reaction": "Pt_Si–Sn_Si(-1) + h⁺ → Pt_Si–Sn_Si(0)", "centre": "attractive", "energy_released_eV": {"HSE06": 0.99, "DD-r²SCAN": 0.95, "HISS": 1.15, "r²SCAN": 0.77}, "barrier_on_the_curves_eV": {"HSE06": "not found, as too few points count", "DD-r²SCAN": "not found, as too few points count", "HISS": "not found, as too few points count", "r²SCAN": "not found, as too few points count"}, "Marcus's_barrier_eV": {"HSE06": 1.69, "DD-r²SCAN": 1.58, "HISS": 2.01, "r²SCAN": 1.21}, "emitted_light_eV": {"HSE06": 0.87, "DD-r²SCAN": 0.83, "HISS": 1.01, "r²SCAN": 0.67}, "its_width_at_0_K_eV": {"HSE06": 0.11, "DD-r²SCAN": 0.11, "HISS": 0.12, "r²SCAN": 0.09}, "absorbed_light_that_frees_the_carrier_eV": {"HSE06": 1.1, "DD-r²SCAN": 1.05, "HISS": 1.27}, "no_cross_section": "The curves give none."}, "agreement_between_methods": {"the_level_lies": {"in the gap's upper half": "HSE06, DD-r²SCAN, HISS and r²SCAN"}, "the_electron's_capture_is": {"inverted": "HSE06, DD-r²SCAN and HISS", "not inverted": "r²SCAN"}, "the_hole's_capture_is": {"inverted": "HSE06, DD-r²SCAN, HISS and r²SCAN"}, "range_of_λ_among_the_hybrids_as_percent_of_its_mean": 16}, "atoms_in_HSE06": {"orbital_that_takes_the_carrier": "By Löwdin's projections at x = 0.5 and one k-point, which can make like atoms differ, it has 29% on Si3 (mostly p) and 16% on Pt1 (mostly d), and 12% on the half of the atoms that is furthest from the defect.", "bonds_and_near_distances_that_change_most_Å_from_0_to_-1": ["Si1–Si7 2.392 → 2.353", "Si8–Si2 2.389 → 2.353", "Pt1–Sn1 2.589 → 2.560", "Si3–Si9 2.381 → 2.356", "Si3–Si10 2.379 → 2.356", "Si11–Si9 2.379 → 2.356"], "columns": "atom | place at x = 0, in Å from the defect's middle | move to x = 1, in Å | moments at x = 0 and 1, in μB", "nearest_atoms": ["Pt1 | -0.70 0.83 -0.70 | -0.04 -0.04 -0.04 | 0.00 0.24", "Sn1 | 0.70 -0.83 0.70 | -0.02 0.06 -0.01 | 0.00 0.02", "Si1 | -2.11 1.72 0.91 | 0.08 0.03 0.01 | 0.00 0.05", "Si2 | 0.91 1.72 -2.11 | 0.00 0.03 0.08 | 0.00 0.05", "Si3 | -1.87 -0.81 -1.86 | -0.02 -0.06 -0.03 | 0.00 0.16", "Si4 | 2.22 -2.32 -0.72 | -0.02 0.02 0.01 | 0.00 0.00", "Si5 | -0.72 -2.32 2.22 | 0.01 0.01 -0.02 | 0.00 0.00", "Si6 | 2.21 0.59 2.21 | 0.00 0.00 0.00 | 0.00 0.03", "Si7 | -0.62 3.13 2.13 | 0.00 0.03 0.03 | 0.00 0.04", "Si8 | 2.13 3.14 -0.62 | 0.03 0.03 0.00 | 0.00 0.04", "Si9 | -0.56 -2.21 -3.27 | -0.03 -0.04 -0.03 | 0.00 0.03", "Si10 | -3.27 -2.21 -0.56 | -0.02 -0.03 -0.04 | 0.00 0.03", "Si11 | -1.93 -3.60 -4.64 | 0.00 -0.03 -0.02 | 0.00 0.02"]}, "curves_in_HSE06": {"columns": "x | Q in u½Å | the cell's energy in eV above its own minimum, of Pt_Si–Sn_Si(0) | of Pt_Si–Sn_Si(-1). Brackets mark a point that the curve leaves out, as one charge's electrons are changing their state there or before it, and a dash one that wasn't obtained.", "points": ["-4.55 | -8.20 | 2.580 | –", "-3.32 | -5.99 | 1.394 | –", "-2.19 | -3.95 | 0.604 | –", "-1.08 | -1.95 | 0.145 | (0.377)", "0.00 | 0.00 | 0.000 | 0.108", "0.25 | 0.45 | 0.008 | 0.061", "0.50 | 0.90 | 0.030 | 0.027", "0.75 | 1.35 | 0.067 | 0.007", "1.00 | 1.80 | 0.119 | 0.000", "2.14 | 3.85 | (0.511) | 0.138", "3.38 | 6.10 | (0.666) | (0.314)", "6.76 | 12.20 | – | (2.489)"]}, "host_crystal": {"primitive_cell_Å": ["0.0000 2.7221 -2.7221", "-2.7221 -2.7221 0.0000", "0.0000 2.7221 2.7221"], "supercell_matrix": [[-3, -6, -3], [-3, 0, 3], [-3, 0, -3]], "nearest_image_Å": 16.3, "means_over_directions_in_HSE06": {"optical_permittivity": 11.22, "static_permittivity": 11.2}, "masses_of_one_band_and_valley_in_HSE06": {"electron": {"density_of_states": 0.32, "harmonic_mean": 0.26}, "hole": {"density_of_states": 0.57, "harmonic_mean": 0.22}}}, "notes_on_the_results": {"notes_with_values_in_HSE06_unless_they_name_another_method": ["In the search for starts Pt_Si–Sn_Si(0) had another spin within 0.1 eV, so its spin is undecided."]}, "run_times": ["HSE06 relaxation and search for lower electronic states in our DFT code, 3 runs (216 atoms): 41 to 59 s each on one H100.", "HSE06 in our DFT code: both charges' relaxations, the points of both curves, and the searches for lower electronic states (216 atoms): 355 s on one H100.", "HSE06 relaxation of the perfect supercell, and band edges in the primitive cell, in our DFT code (216 atoms): 14 s on one H100.", "HSE06 electron–phonon couplings with the band edges in our DFT code (216 atoms): 264 s on one H100.", "DD-r²SCAN in our DFT code: both charges' relaxations, the points of both curves, and the searches for lower electronic states (216 atoms): 1,017 s on one H100.", "DD-r²SCAN relaxation of the perfect supercell, and band edges in the primitive cell, in our DFT code (216 atoms): 26 s on one H200.", "HISS in our DFT code: both charges' relaxations, the points of both curves, and the searches for lower electronic states (216 atoms): 376 s on one H100.", "HISS relaxation of the perfect supercell, and band edges in the primitive cell, in our DFT code (216 atoms): 37 s on one H200.", "r²SCAN in our DFT code: both charges' relaxations, the points of both curves, and the searches for lower electronic states (216 atoms): 4,350 s on 32 vCPUs (AMD EPYC).", "r²SCAN relaxation of the perfect supercell, and band edges in the primitive cell, in our DFT code (216 atoms): 57 s on 32 vCPUs (AMD EPYC)."]}